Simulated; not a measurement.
{"formula": "C18H20N8NiO2", "space_group": "P-1", "property": "electric field gradients and quadrupole couplings", "method": {"name": "r²SCAN+rVV10", "program": "our DFT code", "known_error": "In our tests on 74 crystals, 83 quadrupole couplings of various elements lay typically 10% from the measured ones, and within 25% four times in five, though small ones can be far off."}, "notes": ["The gradients are for atoms at rest. Vzz is the tensor's principal value of largest size. A coupling is the size of eQVzz/h, for the isotope's tabulated quadrupole moment Q (Stone, IAEA, INDC(NDS)-0833, 2021). A site's number counts its element's sites in the structure's order.", "The gradient at Ni is less sure than the known error says. In our repeats of gradients over 0.3 × 10²¹ V/m² that passed our other checks, our DFT code's and VASP's sizes differed by over a quarter at 17 of 48 sites of Ni and 12 of 44 of Ir, against 4% of all others.", "Our tests had no ²H, and no ¹⁴N in a molecule. Where water or a CH₃, NH₃ or NH₄ group turns, a measured coupling is an average, and can be far smaller.", "The remaining notes are on the crystal's structure and ground state.", "In a crystal of molecules, the gap in r²SCAN+rVV10 was typically 35 to 45% narrower than by G₀W₀ in our tests."], "caution": "Some of these results are doubtful; see the notes after them.", "structure": {"cell": {"a": 4.464, "b": 10.247, "c": 10.603, "alpha": 110.41, "beta": 100.82, "gamma": 89.9}, "sites": [["Ni", "1a", 0, 0, 0], ["C", "2i", 0.0978, 0.1691, 0.1394], ["C", "2i", 0.1612, 0.6435, 0.4628], ["C", "2i", 0.1493, 0.8574, 0.4055], ["C", "2i", 0.2349, 0.0505, 0.897], ["C", "2i", 0.2617, 0.7983, 0.5171], ["C", "2i", 0.2992, 0.6435, 0.2503], ["C", "2i", 0.3213, 0.6134, 0.0106], ["C", "2i", 0.4031, 0.5686, 0.122], ["C", "2i", 0.4186, 0.5454, 0.8893], ["O", "2i", 0.4148, 0.1815, 0.452], ["N", "2i", 0.16, 0.2751, 0.2309], ["N", "2i", 0.2454, 0.5748, 0.3298], ["N", "2i", 0.2626, 0.7778, 0.2827], ["N", "2i", 0.3884, 0.0787, 0.8316], ["H", "2i", 0.0861, 0.3693, 0.5462], ["H", "2i", 0.1002, 0.1481, 0.6179], ["H", "2i", 0.1654, 0.8521, 0.6075], ["H", "2i", 0.1769, 0.6995, 0.0177], ["H", "2i", 0.2351, 0.9656, 0.4358], ["H", "2i", 0.2335, 0.4675, 0.2914], ["H", "2i", 0.2741, 0.5944, 0.5339], ["H", "2i", 0.3617, 0.8315, 0.2329], ["H", "2i", 0.3389, 0.2037, 0.37], ["H", "2i", 0.3515, 0.5811, 0.8039]], "relaxed_in": "r²SCAN+rVV10", "starting_structure": "a measured one from the Crystallography Open Database"}, "values": {"sites": {"Ni": {"Vzz_1e21_V_per_m2": -6.32, "asymmetry": 0.07, "isotope": "61Ni", "quadrupole_coupling_size_MHz": 24.8, "highest_NQR_line_MHz": 12.4}, "C1": {"Vzz_1e21_V_per_m2": -6.09, "asymmetry": 0.08}, "C2": {"Vzz_1e21_V_per_m2": 3.23, "asymmetry": 0.1}, "C3": {"Vzz_1e21_V_per_m2": 3.41, "asymmetry": 0.3}, "C4": {"Vzz_1e21_V_per_m2": -5.57, "asymmetry": 0.07}, "C5": {"Vzz_1e21_V_per_m2": 3.4, "asymmetry": 0.34}, "C6": {"Vzz_1e21_V_per_m2": 2.92, "asymmetry": 0.54}, "C7": {"Vzz_1e21_V_per_m2": 3.29, "asymmetry": 0.18}, "C8": {"Vzz_1e21_V_per_m2": 2.11, "asymmetry": 0.9}, "C9": {"Vzz_1e21_V_per_m2": 3.1, "asymmetry": 0.15}, "O": {"Vzz_1e21_V_per_m2": -16.5, "asymmetry": 0.93, "isotope": "17O", "quadrupole_coupling_size_MHz": 10.2, "highest_NQR_line_MHz": 2.74}, "N1": {"Vzz_1e21_V_per_m2": -6.66, "asymmetry": 0.24, "Vzz_axis": "towards a neighbouring C", "isotope": "14N", "quadrupole_coupling_size_MHz": 3.29, "highest_NQR_line_MHz": 2.67}, "N2": {"Vzz_1e21_V_per_m2": -6.77, "asymmetry": 0.47, "Vzz_axis": "at 88° to the line to its nearest atom, an H", "isotope": "14N", "quadrupole_coupling_size_MHz": 3.34, "highest_NQR_line_MHz": 2.91}, "N3": {"Vzz_1e21_V_per_m2": -5.7, "asymmetry": 0.62, "Vzz_axis": "at 85° to the line to its nearest atom, an H", "isotope": "14N", "quadrupole_coupling_size_MHz": 2.82, "highest_NQR_line_MHz": 2.54}, "N4": {"Vzz_1e21_V_per_m2": -7.03, "asymmetry": 0.21, "Vzz_axis": "towards a neighbouring C", "isotope": "14N", "quadrupole_coupling_size_MHz": 3.48, "highest_NQR_line_MHz": 2.79}, "H1": {"Vzz_1e21_V_per_m2": 2.64, "asymmetry": 0.05, "isotope": "2H", "quadrupole_coupling_size_MHz": 0.183, "highest_NQR_line_MHz": 0.139}, "H2": {"Vzz_1e21_V_per_m2": 2.68, "asymmetry": 0.06, "isotope": "2H", "quadrupole_coupling_size_MHz": 0.185, "highest_NQR_line_MHz": 0.142}, "H3": {"Vzz_1e21_V_per_m2": 2.62, "asymmetry": 0.04, "isotope": "2H", "quadrupole_coupling_size_MHz": 0.181, "highest_NQR_line_MHz": 0.138}, "H4": {"Vzz_1e21_V_per_m2": 2.82, "asymmetry": 0.07, "isotope": "2H", "quadrupole_coupling_size_MHz": 0.195, "highest_NQR_line_MHz": 0.15}, "H5": {"Vzz_1e21_V_per_m2": 2.59, "asymmetry": 0.07, "isotope": "2H", "quadrupole_coupling_size_MHz": 0.179, "highest_NQR_line_MHz": 0.138}, "H6": {"Vzz_1e21_V_per_m2": 2.74, "asymmetry": 0.21, "isotope": "2H", "quadrupole_coupling_size_MHz": 0.189, "highest_NQR_line_MHz": 0.152}, "H7": {"Vzz_1e21_V_per_m2": 2.71, "asymmetry": 0.06, "isotope": "2H", "quadrupole_coupling_size_MHz": 0.188, "highest_NQR_line_MHz": 0.143}, "H8": {"Vzz_1e21_V_per_m2": 2.54, "asymmetry": 0.23, "isotope": "2H", "quadrupole_coupling_size_MHz": 0.176, "highest_NQR_line_MHz": 0.142}, "H9": {"Vzz_1e21_V_per_m2": 3.68, "asymmetry": 0.16, "isotope": "2H", "quadrupole_coupling_size_MHz": 0.254, "highest_NQR_line_MHz": 0.201}, "H10": {"Vzz_1e21_V_per_m2": 2.85, "asymmetry": 0.06, "isotope": "2H", "quadrupole_coupling_size_MHz": 0.197, "highest_NQR_line_MHz": 0.151}}}, "ground_state": {"method": "r²SCAN+rVV10", "program": "our DFT code", "energy_above_hull_meV_per_atom": 203, "magnetic_order": "none"}, "notes_on_the_results": {"notes": ["By Löwdin's projections, N1's p orbital along the axis of Vzz holds 1.47 electrons, and the two across it 1.21 each on average; N2's p orbital along the axis of Vzz holds 1.58 electrons, and the two across it 1.24 each on average; N4's p orbital along the axis of Vzz holds 1.47 electrons, and the two across it 1.19 each on average. These counts move charge from anions to cations, so they compare only between sites with like neighbours, and to about 0.03 electron. In our tests such counts followed large changes of a gradient, but not always those of about 10%.", "Where the asymmetry is near 1, Vzz's sign and axis say little.", "The remaining notes are on the crystal's structure and ground state.", "Its volume ends 5% smaller than in the measured structure from which it began. The calculation leaves out thermal and zero-point expansion."]}, "run_times": {"this_property": ["Our DFT code, r²SCAN+rVV10 single point with electric field gradients (49 atoms, 112 k-points): 22 s on 16 vCPUs (AMD EPYC).", "Our DFT code, r²SCAN+rVV10 single point (49 atoms, 112 k-points): 35 s on 16 vCPUs (AMD EPYC).", "Together these used 15 vCPU-minutes."]}}